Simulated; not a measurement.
{"formula": "KTeOF3", "space_group": "P4_2/n", "property": "effective masses", "method": {"name": "r²SCAN without spin–orbit coupling or phonons, as the bare bands' conductivity masses, averaged over each edge's carriers at 300 K", "program": "The DFT code and BoltzTraP2 26.3.1", "known_error": "We have no test on bands as narrow as its holes', whose masses depend strongly on the functional, and whose real carriers often hop as small polarons, while in our tests the electrons' masses of 12 semiconductors were 8% off HSE06's."}, "notes": ["A carrier's mass is the harmonic mean over directions.", "The distance to the next band is the least at one k-point, among the states within 0.1 eV of the edge.", "Spin–orbit coupling on its heavy atoms can change the masses markedly.", "Values are capped at 50 mₑ. A heavier mass is only rough, and the interpolation's noise can make it far too light.", "Coordinates of k are in the reciprocal axes of the conventional cell.", "The remaining notes are on the crystal's structure and ground state.", "The gap of a halide in r²SCAN is typically 25 to 35% too narrow, by our tests."], "values": {"electron_mass_mₑ": 1.3, "electron_masses_by_direction_mₑ": {"in the ab plane": 1.3, "along c": 1.3}, "electron_density_of_states_mass_mₑ": 1.3, "effective_density_of_conduction_states_at_300_K_per_cm3": 3.6e+19, "conduction_bottom_at": "Γ", "distance_to_the_next_conduction_band_eV": 0.42, "hole_mass_mₑ": 5.5, "hole_masses_by_direction_mₑ": {"in the ab plane": 3.8, "along c": "over 50"}, "hole_density_of_states_mass_mₑ": 12, "effective_density_of_valence_states_at_300_K_per_cm3": 1e+21, "valence_top_at": "near k = (0.5, 0.5, 0.12)", "distance_to_the_next_valence_band_eV": 0.0}, "structure": {"origin_choice": 2, "cell": {"a": 10.078, "c": 7.896}, "sites": [["K", "2a", 0.25, 0.25, 0.25], ["K", "2b", 0.25, 0.25, 0.75], ["K", "4c", 0, 0, 0], ["Te", "8g", 0.0939, 0.6192, 0.0397], ["O", "8g", 0.004, 0.0304, 0.6506], ["F", "8g", 0.0105, 0.2356, 0.3918], ["F", "8g", 0.0692, 0.256, 0.9887], ["F", "8g", 0.1055, 0.6888, 0.2796]], "relaxed_in": "r²SCAN", "starting_structure": "a measured one from the Crystallography Open Database"}, "ground_state": {"method": "r²SCAN", "program": "dft", "energy_above_hull_meV_per_atom": 0, "magnetic_order": "none"}, "notes_on_the_results": {"notes": ["Holes, whose edge lies at a point near k = (0.5, 0.5, 0.12): 3.79 mₑ in the ab plane and 69 along c, with a harmonic mean of 5.53. Their density-of-states mass, with all bands and valleys, is 12.0 mₑ. At the edge's own wavevector, the next band lies 0.02 eV lower. Among the states within 0.1 eV of the edge, that vertical distance falls to zero."]}, "run_times": {"this_property": ["r²SCAN single point with band energies, 7 runs (48 atoms, 3×3×3 k-mesh): from 8 s (bands at 2 k-points) to 1.9 min (bands at 320 k-points) on 16 vCPUs (AMD EPYC), summing to 7.1 min.", "BoltzTraP2, band interpolation and Boltzmann transport (48 atoms, 11 bands, 433 irreducible k-points): 10 s on 4 vCPUs (Intel Xeon).", "Together these used 1.9 vCPU-hours."]}}